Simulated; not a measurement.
{"formula": "Sr8PN2", "space_group": "C2/m", "property": "magnetic ground state among collinear orders", "method": {"name": "r²SCAN+rVV10", "program": "dft", "known_error": "On metals with no moment on V to Ni or in an f shell in our tests, it told rightly whether a magnet has a net moment or is an antiferromagnet in 4 of 7, gave moments to 7 of 18 that have no magnetic order, and made weak magnets' moments several times too large. Its competing phases and elements may have used any of our builds. Put on one zero, their energies agreed within 0.13 meV per atom in nine of ten, but about one magnetic run in fifty ended in another state."}, "notes": ["The polarisation is averaged over about 0.1 eV.", "r²SCAN+rVV10 can give a metal moments that are too large, or that the real one lacks, and can choose the wrong order."], "caution": "Some of these results are doubtful; see the notes after them.", "values": {"magnetic_order": "ferromagnetic", "kind_of_order_is_decided_in_this_method": false, "net_moment_μB_per_formula_unit": 0.87, "magnetisation_T": 0.022, "spin_polarisation_at_fermi_level_percent": 42, "list_of_orders": [{"order": "parallel spins", "energy_meV_per_magnetic_atom": 0}, {"order": "no moments", "energy_meV_per_magnetic_atom": 60}]}, "structure": {"cell": {"a": 13.416, "b": 10.225, "c": 6.783, "beta": 90.78}, "sites": [["Sr", "4i", 0.185, 0, 0.2579], ["Sr", "4i", 0.3709, 0, 0.7191], ["Sr", "8j", 0.1159, 0.181, 0.7451], ["P", "2a", 0, 0, 0], ["N", "4i", 0.2042, 0, 0.6064]], "relaxed_in": "r²SCAN+rVV10", "starting_structure": "a calculated one from the Alexandria database"}, "ground_state": {"method": "r²SCAN+rVV10", "program": "dft", "energy_above_hull_meV_per_atom": 130}, "notes_on_the_results": {"notes": ["By their coarse meshes of k-points, the list's energies can be several meV off.", "The magnetic order is undecided, since no order with opposed spins was tried. The values are for parallel spins. The moment lies between the atoms.", "This is the lowest state found from two collinear starts. The list's distances and energies, per P or N atom, are from rougher runs with fewer k-points, on the structure relaxed from parallel spins. With the two compared states relaxed and with the full k-points, the best other state lies 47 meV per P or N atom higher. Most of the moment lies outside the spheres of the atoms that count as magnetic, so these energies aren't couplings between those atoms' spins."]}}